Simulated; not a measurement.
{"formula": "CeSeBr", "space_group": "P2_1/c", "property": "refractive index and optical absorption", "method": {"name": "r²SCAN+rVV10 by independent particles, moved to HSE06's gap, without excitons, local fields, phonons or spin–orbit coupling", "program": "dft", "known_error": "We have no test on magnets, and in our tests on 54 other crystals with direct gaps over 1.2 eV, it missed the refractive index measured below the gap by 3% on average."}, "notes": ["Spin–orbit coupling, which is left out, splits a partly filled f shell, and may change the gap and this spectrum markedly.", "The onsets share the error of HSE06's gap. We have no test on such magnets, and in our tests on 44 magnetic insulators of 3d metals HSE06 missed the measured gap by 0.7 eV on average.", "Coordinates of k are in the reciprocal axes of the conventional cell.", "The remaining notes are on the crystal's structure and ground state.", "r²SCAN leaves the 4f electron of trivalent Ce at the Fermi level, which can make an insulator a metal. A partly filled 4f shell has several states in r²SCAN, and a calculation can end in one that is up to 0.1 eV per atom above the lowest.", "r²SCAN+rVV10 can choose the wrong magnetic order, or give one to a crystal that really has none."], "caution": "Some of these results are doubtful; see the notes after them.", "structure": {"cell": {"a": 7.261, "b": 7.183, "c": 7.41, "beta": 102.27}, "sites": [["Ce", "4e", 0.1877, 0.0441, 0.294], ["Se", "4e", 0.0654, 0.7462, 0.514], ["Br", "4e", 0.4482, 0.1912, 0.6457]], "relaxed_in": "r²SCAN+rVV10", "starting_structure": "a calculated one, made by putting other elements into a structure from the Materials Project or the Crystallography Open Database and relaxing it with the learned potential PET-OMat"}, "values": {"refractive_index_at_long_wavelengths": 2.11, "electronic_permittivity": 4.46, "refractive_index_at_589_nm": 2.18, "refractive_index_at_589_nm_by_polarisation": {"nearly perpendicular to the bc plane": 2.1, "at 3° from c": 2.21, "along b": 2.22}, "birefringence_at_long_wavelengths": 0.096, "birefringence_at_589_nm": 0.115, "abbe_number": 21, "onset_of_direct_absorption_at_1_per_μm_eV": 3.28, "onset_above_band_gap_eV": 0.03, "onset_of_direct_absorption_at_10_per_μm_eV": 3.33, "direct_absorption_at_589_nm_per_μm": 0, "efficiency_of_an_ideal_solar_cell_0.5_μm_thick_by_direct_absorption_percent": 1.8}, "ground_state": {"method": "r²SCAN+rVV10", "program": "dft", "energy_above_hull_meV_per_atom": 12, "magnetic_order": "ferromagnetic", "kind_of_order_is_decided_in_this_method": false}, "notes_on_the_results": {"notes": ["Every transition is moved up by 2.38 eV, which makes the least direct gap 3.28 eV, as in HSE06. The band gap in HSE06 is 3.24 eV, and without a phonon or the flip of a spin nothing is absorbed between the two.", "The transition across r²SCAN+rVV10's least direct gap, at the zone-boundary point k = (0.5, 0.5, 0), is weak: its Kane energy 2|p|²/m is 0.01 eV, as a mean over polarisations. Several states lie at each end, and the Kane energy is summed over those at one end. The first transition at that point whose mean Kane energy is 1 eV or more lies 1.94 eV higher. But absorption is strong just above that gap, so the transition across the least direct gap doesn't describe the edge.", "Up to 10 eV, the mean ε₂, smoothed by 0.1 eV, has peaks of 0.80 at 3.4 eV and 8.4 at 8.9 eV.", "The shift exceeds the gap that it corrects, so the strength of the absorption near the edge is uncertain. Where that absorption is strong, the index is uncertain too, even at long wavelengths. In a magnet one shift for all transitions is crude, and those within an ion's own shell, which colour many such crystals, are missing. r²SCAN+rVV10 misplaces the f levels of Ce, so the transitions from or to them are unreliable.", "The remaining notes are on the crystal's structure and ground state.", "The magnetic order is undecided, since the lowest states are too close to rank with confidence.", "Beside the open 4f shell of trivalent Ce, the gap in r²SCAN+rVV10 usually opens at the 4f levels, and one of this size was typically a third of HSE06's in our tests."]}, "run_times": {"this_property": ["HSE06 single point with band energies, 2 runs (12 atoms, 3×3×3 k-mesh, spin-polarised): 12 min (bands at 1 k-point) and 15 min (bands at 12 k-points) on 16 vCPUs (AMD EPYC).", "r²SCAN+rVV10 single point with independent-particle optics, 2 runs (12 atoms, 96 k-points, spin-polarised): 3.4 min (1 k-point for the optics, 68 empty bands) and 22 min (114 empty bands, k·p interpolation between the k-points) on 16 vCPUs.", "Together these used 14 vCPU-hours."]}}